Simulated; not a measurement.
{"formula": "Ni5Si2P3", "space_group": "Pbca", "property": "electric field gradients and quadrupole couplings", "method": {"name": "r²SCAN", "program": "our DFT code", "known_error": "In our tests on 74 crystals, 83 quadrupole couplings of various elements lay typically 10% from the measured ones, and within 25% four times in five, though small ones can be far off."}, "notes": ["The gradients are for atoms at rest. Vzz is the tensor's principal value of largest size. A coupling is the size of eQVzz/h, for the isotope's tabulated quadrupole moment Q (Stone, IAEA, INDC(NDS)-0833, 2021). A site's number counts its element's sites in the structure's order."], "caution": "Some of these results are doubtful; see the notes after them.", "values": {"sites": {"Ni1": {"Vzz_1e21_V_per_m2": -2.43, "asymmetry": 0.62, "Vzz_axis": "at 17° to its shortest bond (to Si)", "isotope": "61Ni", "quadrupole_coupling_size_MHz": 9.53, "highest_NQR_line_MHz": 5.06}, "Ni2": {"Vzz_1e21_V_per_m2": 2.63, "asymmetry": 0.65, "Vzz_axis": "at 27° to its shortest bond (to P)", "isotope": "61Ni", "quadrupole_coupling_size_MHz": 10.3, "highest_NQR_line_MHz": 5.5}, "Ni3": {"Vzz_1e21_V_per_m2": 3.93, "asymmetry": 0.77, "Vzz_axis": "at 19° to its shortest bond (to P)", "isotope": "61Ni", "quadrupole_coupling_size_MHz": 15.4, "highest_NQR_line_MHz": 8.43}, "Ni4": {"Vzz_1e21_V_per_m2": -2.68, "asymmetry": 0.65, "Vzz_axis": "at 68° to its shortest bond (to P)", "isotope": "61Ni", "quadrupole_coupling_size_MHz": 10.5, "highest_NQR_line_MHz": 5.61}, "Ni5": {"Vzz_1e21_V_per_m2": -2.37, "asymmetry": 0.81, "Vzz_axis": "at 50° to its shortest bond (to P)", "isotope": "61Ni", "quadrupole_coupling_size_MHz": 9.28, "highest_NQR_line_MHz": 5.12}, "Si1": {"Vzz_1e21_V_per_m2": -2.72, "asymmetry": 0.45}, "Si2": {"Vzz_1e21_V_per_m2": -5.07, "asymmetry": 0.78}, "P1": {"Vzz_1e21_V_per_m2": 6.1, "asymmetry": 0.45}, "P2": {"Vzz_1e21_V_per_m2": -5.18, "asymmetry": 0.98}, "P3": {"Vzz_1e21_V_per_m2": -4.66, "asymmetry": 0.38}}}, "structure": {"cell": {"a": 4.889, "b": 33.978, "c": 5.913}, "sites": [["Ni", "8c", 0.0231, 0.1261, 0.301], ["Ni", "8c", -0.0064, 0.0797, 0.6972], ["Ni", "8c", 0.0169, 0.5202, 0.3053], ["Ni", "8c", -0.0046, 0.6738, 0.8011], ["Ni", "8c", 0.0072, 0.2197, 0.28], ["Si", "8c", 0.1877, 0.1255, 0.9297], ["Si", "8c", 0.2308, 0.2271, 0.9113], ["P", "8c", 0.1749, 0.5233, 0.9422], ["P", "8c", 0.3243, 0.0783, 0.4377], ["P", "8c", 0.1765, 0.674, 0.4353]], "relaxed_in": "r²SCAN", "starting_structure": "a measured one from the Crystallography Open Database"}, "ground_state": {"method": "r²SCAN", "program": "our DFT code", "energy_above_hull_meV_per_atom": 32, "magnetic_order": "none"}, "notes_on_the_results": {"notes": ["By Löwdin's projections, Ni2's d orbitals hold 8.85 electrons, and dxy + dx²−y² − (dxz + dyz)/2 − dz² is +0.14, with z along the axis of Vzz; Ni3's d orbitals hold 8.83 electrons, and dxy + dx²−y² − (dxz + dyz)/2 − dz² is +0.13, with z along the axis of Vzz; Ni4's d orbitals hold 8.86 electrons, and dxy + dx²−y² − (dxz + dyz)/2 − dz² is −0.03, with z along the axis of Vzz. These counts move charge from anions to cations, so they compare only between sites with like neighbours, and to about 0.03 electron. A positive imbalance makes Vzz more positive, but uneven p orbitals, which aren't counted, often outweigh it.", "The gradient at Ni1, Ni2, Ni3, Ni4 and Ni5 is less sure than the known error says. In our repeats of gradients over 0.3 × 10²¹ V/m² that passed our other checks, our DFT code's and VASP's sizes differed by over a quarter at 17 of 48 sites of Ni and 12 of 44 of Ir, against 4% of all others.", "At Si1, Si2, P1, P2 and P3, a coarser mesh of k-points may change the gradient by up to a quarter, or by 0.04 × 10²¹ V/m² where it is small.", "Where the asymmetry is near 1, Vzz's sign and axis say little.", "The remaining notes are on the crystal's structure and ground state.", "The crystal's relaxation moved far from the starting structure."]}, "run_times": {"this_property": ["Our DFT code, r²SCAN single point with electric field gradients, 2 runs (80 atoms): 3.0 min (56 k-points) and 5.8 min (112 k-points) on 16 vCPUs (Intel Xeon).", "Our DFT code, r²SCAN single point (80 atoms, 84 k-points): 4.0 min on 16 vCPUs (Intel Xeon).", "Together these used 3.4 vCPU-hours."]}}